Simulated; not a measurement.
{"formula": "Li3Ca2US6", "space_group": "C2/m", "property": "relaxed structure and formation energy", "method": {"name": "r²SCAN", "program": "dft", "known_error": "On compounds of Pa to Cm in our tests, with or without rVV10, it missed over 50 measured formation enthalpies by 0.07 to 0.08 eV per atom and 147 volumes by 2.2% on average. Its competing phases and elements may have used any of our builds. Put on one zero, their energies agreed within 0.13 meV per atom in nine of ten, but about one magnetic run in fifty ended in another state."}, "notes": ["A learned potential took the relaxation's first steps, and DFT finished it. No distortion of lower symmetry was looked for, except any that an order of spins or orbitals brings, so the crystal may be unstable against one.", "The values with spin–orbit coupling rest on a further run, with no atom moved and the spins started along c. All the others leave it out. With Pa to Cm we haven't tested the coupling's effect on the formation energy against measurement, and it can differ much between functionals and between programs.", "The hull is built from a list of measured and predicted phases of these elements, in the same method. Most of those were relaxed by a learned potential and then loosely by DFT, which in a few left the potential's cell as it was.", "In our tests the cohesive energies of Th to Cm missed by up to 1 eV per atom.", "A label such as Li1 counts that element's sites, in the structure's order.", "The formation energy is relative to bcc Li, fcc Ca, α-U and orthorhombic S₈.", "Our list of phases has no other structure of this formula, so none was compared.", "A partly filled 5f shell has several states in r²SCAN, and a calculation can end in one that is up to 0.1 eV per atom above the lowest, with another gap and another ranking of the magnetic orders.", "The moments on uranium are the spins alone, without the orbital moment, which opposes the spin and is usually as large or larger. The real moments on uranium, and their order, may be quite different, or they may vanish.", "Uranium has no stable isotope, so this crystal is radioactive.", "Its gap is called direct or indirect in the zone of the magnetic cell, which is twice as large as the crystal's primitive cell and folds its bands. r²SCAN puts the filled 5f levels of uranium too high and the empty ones too low, so the real gap may be much wider than r²SCAN's.", "With spin–orbit coupling a gap in r²SCAN is usually too narrow, so it needn't be nearer the real one than the gap without.", "r²SCAN can choose the wrong magnetic order, or give one to a crystal that really has none."], "structure": {"cell": {"a": 6.814, "b": 11.907, "c": 6.536, "beta": 109.8}, "sites": [["Li", "2a", 0, 0, 0], ["Li", "4g", 0, 0.3507, 0], ["Ca", "4h", 0, 0.1683, 0.5], ["U", "2d", 0, 0.5, 0.5], ["S", "4i", 0.2636, 0, 0.7444], ["S", "8j", 0.2367, 0.3444, 0.7511]], "relaxed_in": "r²SCAN", "before_relaxation": {"source": "a calculated one from the Alexandria database", "space_group": "C2/m", "cell": {"a": 6.827, "b": 11.933, "c": 6.538, "beta": 109.81}, "sites": [["Li", "2a", 0, 0, 0], ["Li", "4g", 0, 0.3506, 0], ["Ca", "4h", 0, 0.1685, 0.5], ["U", "2d", 0, 0.5, 0.5], ["S", "4i", 0.2638, 0, 0.7444], ["S", "8j", 0.2366, 0.3448, 0.752]]}}, "values": {"formation_energy_eV_per_atom": -1.886, "energy_above_hull_meV_per_atom": 0, "cohesive_energy_eV_per_atom": 4.56, "band_gap_eV": 1.53, "gap_is_direct": true, "least_direct_gap_eV": 1.53, "density_g_per_cm3": 3.54, "volume_Å3_per_atom": 20.79, "magnetic_order": "antiferromagnetic", "kind_of_order_is_decided_in_this_method": true, "net_moment_μB_per_formula_unit": 0.0, "formation_energy_with_spin_orbit_eV_per_atom": -1.895, "band_gap_with_spin_orbit_eV": 1.28, "dimensions_of_bonding": 3, "is_polar": false, "nearest_neighbours_Å": {"Li–S": 2.59, "U–S": 2.62, "Ca–S": 2.8}, "neighbours": {"Li1": "6 S (4 at 2.71 and 2 at 2.84 Å) [LiS₆ octahedron, angles 86 to 94°]", "Li2": "6 S (2 at 2.59, 2 at 2.65 and 2 at 3.05 Å) [LiS₆ octahedron, uneven bonds, angles 81 to 93°]", "Ca": "6 S (2 at 2.80, 2 at 2.81 and 2 at 2.82 Å) [CaS₆ octahedron, angles 83 to 94°]", "U": "6 S (2 at 2.62 and 4 at 2.63 Å) [US₆ octahedron]", "S1": "3 Li (2 at 2.59 and 1 at 2.84 Å), 1 U at 2.62 Å and 2 Ca at 2.80 Å", "S2": "1 U at 2.63 Å, 3 Li (1 at 2.65, 1 at 2.71 and 1 at 3.05 Å) and 2 Ca at 2.81 and 2.82 Å"}, "shortest_distances_of_other_pairs_Å": {"Li–Li": 3.55, "Li–U": 3.72, "Li–Ca": 3.83, "Ca–Ca": 3.92, "Ca–U": 3.95}, "lowest_mixture_of_other_formulas": [{"formula": "Li3US4", "space_group": "P2/c", "share_of_atoms": 0.667, "formation_energy_eV_per_atom": -1.596, "structure_is_by_analogy": true}, {"formula": "CaS", "space_group": "Fm-3m", "share_of_atoms": 0.333, "formation_energy_eV_per_atom": -2.461, "structure_is_from": "the Materials Project"}], "energy_above_that_mixture_meV_per_atom": -2}, "notes_on_the_results": {"notes": ["Through its 6 S, each Li shares edges with 6 Li, 4 Ca and 2 U, and corners with 4 Ca and 2 U. Through its 6 S, Ca shares edges with 6 Li, 3 Ca and 3 U, and corners with 6 Li. Through its 6 S, U shares edges with 6 Li and 6 Ca, and corners with 6 Li.", "The relaxed crystal is itself among the listed phases, one from Alexandria."]}, "run_times": {"relaxation_and_ground_state": ["The learned potential PET-OMat, first guess at the structure, which DFT may not use (12 atoms): 6 s on 4 vCPUs (Intel Xeon).", "r²SCAN single point, 8 runs: from 8 s (12 atoms, 36 k-points, light settings) to 39 s (24 atoms, 20 k-points, spin-polarised, light settings) on 4 vCPUs (Intel Xeon), summing to 3.2 min.", "r²SCAN single point, 5 runs (spin-polarised): from 6 s (24 atoms, 18 k-points, light settings) to 24 s (12 atoms, 180 k-points) on 16 vCPUs, summing to 74 s.", "r²SCAN relaxation (12 atoms, 36 k-points, spin-polarised, 5 steps): 20 s on 16 vCPUs (AMD EPYC).", "r²SCAN single point with band energies, 3 runs (24 atoms, spin-polarised): from 20 s (12 k-points, bands at 10 k-points) to 60 s (96 k-points, bands at 32 k-points) on 16 vCPUs (Intel Xeon), summing to 2.1 min.", "r²SCAN+SOC single point with band energies, 2 runs (24 atoms, 12 k-points): 18 s (bands at 10 k-points) and 69 s (with a search for the band edges over many further k-points) on 16 vCPUs.", "Together these used 95 vCPU-minutes."]}}